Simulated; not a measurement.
{"formula": "Ba6TeS5", "space_group": "C2/m", "property": "dielectric response", "method": {"name": "r²SCAN perturbation theory for the field, and r²SCAN+rVV10 finite displacements for the vibrations, at 0 K", "program": "dft", "known_error": "In our tests against measurements, in r²SCAN, electronic permittivities of main-group and closed-shell compounds were typically 4% too high (65 crystals), and static ones under 20 were 4% off (85, mostly measured at room temperature)."}, "notes": ["The indices and the reflectance, at normal incidence, hold well below the gap and above the vibrations, and the polarisability is by Clausius and Mossotti's relation. A single permittivity is a mean over directions, and the single index and the reflectance follow from the mean electronic permittivity. The principal indices are listed lowest first, and the birefringence is their spread.", "Tensors have x along a and y in the plane of a and b, and a Born tensor is that of the atom at its site's listed position, with a row for each direction of the field. An element's sites are numbered in the structure's order.", "The listed frequencies are harmonic, at Γ and transverse, with each degenerate set given once. Stability away from Γ wasn't calculated.", "The values leave out spin–orbit coupling.", "The remaining notes are on the crystal's structure and ground state.", "The gap in r²SCAN+rVV10 is typically 20 to 30% too narrow, by our tests.", "With spin–orbit coupling a gap in r²SCAN+rVV10 is usually too narrow, so it needn't be nearer the real one than the gap without."], "structure": {"cell": {"a": 7.965, "b": 13.789, "c": 7.955, "beta": 109.55}, "sites": [["Ba", "4i", 0.2614, 0, 0.7402], ["Ba", "8j", 0.2397, 0.3255, 0.7443], ["Te", "2a", 0, 0, 0], ["S", "2d", 0, 0.5, 0.5], ["S", "4g", 0, 0.333, 0], ["S", "4h", 0, 0.1642, 0.5]], "relaxed_in": "r²SCAN+rVV10", "starting_structure": "a calculated one from the Alexandria database"}, "values": {"static_permittivity": 13.3, "electronic_permittivity": 4.62, "ionic_permittivity": 8.71, "refractive_index": 2.15, "principal_refractive_indices": [2.147, 2.149, 2.149], "birefringence": 0.002, "reflectance_below_the_gap": 0.133, "electronic_polarisability_Å3_per_formula_unit": 53.7, "static_permittivity_tensor": [[13.4, 0, -0.1], [0, 13.1, 0], [-0.1, 0, 13.4]], "electronic_permittivity_tensor": [[4.62, 0, 0], [0, 4.62, 0], [0, 0, 4.61]], "born_charges_e": [{"site": "Ba1", "mean": 2.57, "tensor": [[2.63, 0, -0.06], [0, 2.5, 0], [-0.06, 0, 2.58]]}, {"site": "Ba2", "mean": 2.56, "tensor": [[2.53, 0.07, 0.03], [0.05, 2.59, 0.05], [0.03, 0.05, 2.55]]}, {"site": "Te", "mean": -2.31, "tensor": [[-2.31, 0, -0.02], [0, -2.35, 0], [-0.02, 0, -2.28]]}, {"site": "S1", "mean": -2.63, "tensor": [[-2.68, 0, 0.1], [0, -2.56, 0], [0.1, 0, -2.64]]}, {"site": "S2", "mean": -2.59, "tensor": [[-2.62, 0, 0.01], [0, -2.59, 0], [0.01, 0, -2.57]]}, {"site": "S3", "mean": -2.62, "tensor": [[-2.58, 0, -0.06], [0, -2.65, 0], [-0.06, 0, -2.65]]}], "infrared_active_frequencies_cm-1": [64, 69, 71, 75, 92, 107, 118, 119, 126, 136, 142, 144, 156, 166, 173, 183, 198, 222], "permittivity_that_each_adds": [0.39, 0.18, 0.33, 0.13, 0.27, 0.0, 0.18, 0.25, 0.03, 1.65, 2.01, 1.69, 0.87, 0.0, 0.1, 0.33, 0.19, 0.07], "other_optical_frequencies_cm-1": [67, 68, 80, 84, 87, 92, 105, 111, 132, 151, 161, 167, 168, 196, 199], "highest_polar_longitudinal_frequency_cm-1": 251}, "ground_state": {"method": "r²SCAN+rVV10", "program": "dft", "energy_above_hull_meV_per_atom": 27, "magnetic_order": "none"}, "notes_on_the_results": {"notes": ["Of the 8.71 that the ions add to the mean permittivity, 2.01 comes from the vibration at 142 cm⁻¹ (kinetic energy 87% S and 13% Ba), 1.69 from that at 144 cm⁻¹ (89% S) and 1.65 from that at 136 cm⁻¹ (90% S). The lowest vibration that adds 0.1 or more is at 64 cm⁻¹ (75% Ba and 24% Te), and adds 0.39. The polar vibrations' mean frequency, weighted by what each adds and taken over inverse squares, is 119 cm⁻¹.", "The lowest optical vibration's kinetic energy is 75% Ba and 24% Te, and the highest one's 98% S.", "The structure's symmetry forbids piezoelectricity."]}, "run_times": {"this_property": ["r²SCAN+rVV10 finite-difference Γ-point phonons with their ground state (12 atoms, 36 k-points): 90 s on 16 vCPUs (Intel Xeon).", "r²SCAN DFPT permittivity and Born charges with their ground state (12 atoms, 36 k-points, further k-points of its own for the field's response): 29 s on 16 vCPUs (AMD EPYC).", "Together these used 32 vCPU-minutes."]}}